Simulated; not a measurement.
{"formula": "LiCa2C3H", "space_group": "P4/mbm", "property": "point defect", "of": {"defect": "Li vacancy"}, "method": {"name": "r²SCAN supercell at one k-point, searched from several starting structures in PBEsol, corrected for its size, and set against HSE06's band edges", "program": "VASP 6.6.1, with our DFT code for the band edges and the permittivity, and pydefect 0.10.1 for the correction"}, "notes": ["Charges from +3 to −1 were calculated, in a supercell of 56 atoms whose images lie 9.6 Å apart. There, at one mean-value k-point, away from Γ, VASP relaxed 15 defect structures with PBEsol, and then, with r²SCAN, the best at each charge that the defect held. A relaxation stops, often at its first step in the second functional, once it is predicted to gain under 4 meV more in the first or 8 meV in the second, and that gain is counted. One that runs out of steps may have up to 50 meV left. The size correction (after Kumagai and Oba) uses a static permittivity of 13 to 45 by axis.", "The remaining notes are on the crystal's structure and ground state.", "The gap in r²SCAN is typically 20 to 30% too narrow, by our tests."], "caution": "Some of these results are doubtful; see the notes after them.", "structure": {"cell": {"a": 6.792, "c": 3.75}, "sites": [["Li", "2a", 0, 0, 0], ["Ca", "4h", 0.1815, 0.6815, 0.5], ["C", "2d", 0, 0.5, 0], ["C", "4g", 0.3624, 0.8624, 0], ["H", "2b", 0, 0, 0.5]], "relaxed_in": "r²SCAN", "starting_structure": "a measured one from the Crystallography Open Database"}, "values": {"host_band_gap_eV": 2.0, "stable_charges": [0, -1], "transition_levels": [{"charges": "0/-1", "above_valence_band_eV": 0.01, "below_conduction_band_eV": 1.99, "kind": "shallow acceptor"}], "formation_energy_with_fermi_level_at_valence_band_top_eV": {"0": 1.08, "-1": 1.09}, "formation_energy_with_fermi_level_in_mid_gap_eV": 0.09, "growth_for_these_energies": {"favours_the_defect": "most", "chemical_potentials_from_elements_at_0_K_eV": {"Li": -0.54}, "in_equilibrium_with": ["H₂ gas at 1000 K and 1 bar", "solid Ca₂C₃ from our own calculations"]}, "opposite_growth": {"chemical_potentials_from_elements_at_0_K_eV": {"Li": 0.0}, "in_equilibrium_with": ["elemental Li"], "adds_to_formation_energy_eV": 0.54}}, "ground_state": {"method": "r²SCAN", "program": "our DFT code", "energy_above_hull_meV_per_atom": 0, "magnetic_order": "none"}, "notes_on_the_results": {"notes": ["Aligned by the mean electrostatic potential, HSE06's valence-band top lies 0.23 eV below r²SCAN's, and its conduction-band bottom 0.19 eV above r²SCAN's, whose gap is 1.57 eV with the supercell's settings. Unless it is said below, a deep level stays put while those edges move, so its depth changes by that edge's shift.", "The level (0/−1) is shallow: no deeper state of its hole was found by a search that began in PBEsol, and a hydrogen-like model with a calculated band mass of 0.37 free-electron masses binds it by under 0.01 eV.", "At a charge of −1, its 2 nearest H (at first 1.87 Å away) move about 0.05 Å outwards.", "With the Fermi level at the valence-band top, the formation energy is 4.09 eV at a charge of +3, 3.12 eV at +2 and 2.44 eV at +1. By these runs those charges are never stable, and in a larger cell the defect may not keep them.", "H₂ is taken as no richer than at 1000 K and 1 bar, and all else is at 0 K. With the Fermi level less than 0.91 eV below the conduction-band bottom its energy is below zero, so it would form until it had pushed the Fermi level back."], "on_the_method": {"known_error": "This sort of defect wasn't checked systematically, but donors' levels deeper than 0.1 eV were 0.4 eV from measured ones on average, and anion vacancies' 0.6 eV; formation energies were 0.5 eV off for Schottky and Frenkel pairs, nearly all in halides, and a like calculation of neutral oxygen vacancies was 0.8 eV off."}}, "run_times": {"this_property": ["Our DFT code, r²SCAN single point (14 atoms, 48 k-points): 9 s on 4 vCPUs (Intel Xeon).", "Our DFT code, HSE06 single point with band energies (14 atoms, 54 k-points, bands at 4 k-points): 40 s on 16 vCPUs (Intel Xeon).", "Our DFT code, r²SCAN single point with band energies (14 atoms, 108 k-points, bands at 4 k-points): 13 s on 4 vCPUs (Intel Xeon).", "Our DFT code, r²SCAN DFPT Γ-point phonons, permittivity and Born charges with their ground state (14 atoms, 80 k-points, further k-points of its own for the field's response): 19 s on 16 vCPUs (AMD EPYC).", "Our DFT code, r²SCAN DFPT Γ-point phonons with their ground state (14 atoms, 350 k-points): 35 s on 16 vCPUs (AMD EPYC).", "pydefect, finite-size charge corrections, 20 runs: 2 to 3 s each on 4 vCPUs, summing to 44 s.", "Its runs, timed or not, include those on the perfect crystal, and any on an element, but not those behind its hull of competing phases."]}}